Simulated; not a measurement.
{"formula": "GdMoO4", "space_group": "I4_1/amd", "property": "orbital make-up of the electronic states", "method": {"name": "r²SCAN+U (U = 2.7 eV on Mo), with Löwdin's projections of the states", "program": "our DFT code", "known_error": "In our tests on eleven compounds of Cr to Ni, VASP's U, which acts on other orbitals than our DFT code's, gave the d states 1 to 9 points more of the valence edge, in one made the lowest empty state another band's, and moved the d states' centre up by up to 0.4 eV and the anion's p down by up to 0.6 in the five where those were compared, while another choice of orbitals often changes a share by 10 to 60% of itself."}, "notes": ["Our DFT code projects the states on free atoms' orbitals, made orthogonal by Löwdin's method, and our own script averages over energy, so counts and shares are approximate.", "A shell's centre is the mean energy of the middle 80% of its filled states, over all its element's atoms, and its marks are the means around their 10% and 90% points. Its count includes its share of the bonds, so a formally empty shell has one too.", "What a shell has below the lowest energy that is counted, as in the 2s bands of N, O and F, is left out, so its count can be short.", "r²SCAN puts Gd's filled 4f states about 3 eV too high, and its empty ones too low.", "Energies are from the valence-band top, and states are counted down to −12 eV. A shell may have gaps between its marks, so its centre is a mean and needn't be a level. Weight in a distant band can pull a mark far out, and the centre too.", "The U lowers the filled states of the shell that it acts on and raises the empty ones, so these figures depend on its size.", "The shares of the highest filled and the lowest empty state are means over any states that are degenerate with them. Those within 0.3 eV can differ, since a flatter band nearby can outweigh that state.", "The rest of the states lies in shells that aren't named, such as most elements' outer s, or in no orbital, as between the atoms. Most metals' empty p shells aren't projected on, so their neighbours' counts and shares take in part of that weight.", "The d shell of Gd is wide enough to take in part of the neighbours' states, so its weight in the filled states can be too high.", "These states are calculated without spin–orbit coupling, which would split Gd 4f.", "The remaining notes are on the crystal's structure and ground state.", "The gap in r²SCAN+U may be too narrow, but a U on Mo or W can also open a gap in a crystal that is really a metal.", "r²SCAN+U can choose the wrong magnetic order, or give one to a crystal that really has none."], "caution": "The crystal's structure or ground state is in some doubt; see the notes after the results.", "structure": {"origin_choice": 2, "cell": {"a": 7.276, "c": 6.691}, "sites": [["Gd", "4a", 0, 0.75, 0.125], ["Mo", "4b", 0, 0.25, 0.375], ["O", "16h", 0, 0.0654, 0.189]], "relaxed_in": "r²SCAN+U (U = 2.7 eV on Mo)", "starting_structure": "a guess, made by putting other elements into another crystal's structure, and relaxing or resizing it with learned potentials"}, "values": {"filled_shells": {"Gd 5d": {"electrons_per_atom": 1.1, "centre_eV": -5.34, "lower_mark_eV": -6.8, "upper_mark_eV": -3.4}, "Gd 4f": {"electrons_per_atom": 7.1, "centre_eV": -4.72, "lower_mark_eV": -5.2, "upper_mark_eV": -4.1}, "Mo 4d": {"electrons_per_atom": 3.6, "centre_eV": -5.81, "lower_mark_eV": -6.9, "upper_mark_eV": -1.6}, "O 2p": {"electrons_per_atom": 4.8, "centre_eV": -4.75, "lower_mark_eV": -6.7, "upper_mark_eV": -3.3}}, "shares_within_0.3_eV_of_the_valence_band_top_percent": {"O 2p": 49, "Mo 4d": 44, "Gd 5d": 3, "Gd 4f": 1, "the rest": 2}, "shares_within_0.3_eV_of_the_conduction_band_bottom_percent": {"Mo 4d": 56, "O 2p": 25, "Gd 5d": 4, "Gd 4f": 3, "the rest": 11}, "shares_of_the_highest_filled_state_percent": {"O 2p": 54, "Mo 4d": 44, "the rest": 1}, "shares_of_the_lowest_empty_state_percent": {"Mo 4d": 52, "O 2p": 22, "Gd 4f": 6, "Gd 5d": 4, "the rest": 16}}, "ground_state": {"method": "r²SCAN+U", "program": "our DFT code", "energy_above_hull_meV_per_atom": 116, "magnetic_order": "antiferromagnetic"}, "notes_on_the_results": {"notes": ["The remaining notes are on the crystal's structure and ground state.", "The electrons with a U may settle in several states, and this is the lowest that a search found in this cell."]}, "run_times": {"this_property": ["Our DFT code, r²SCAN+U single point with density of states (24 atoms, 80 k-points, 576-point k-mesh for the density of states, spin-polarised): 66 s on 16 vCPUs (AMD EPYC)."]}}